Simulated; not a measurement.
{"formula": "GdCr2Si2", "space_group": "I4/mmm", "property": "Bader charges", "method": {"name": "r²SCAN, with Bader's analysis of the density", "program": "our DFT code", "known_error": "In our tests on over 100 crystals, our DFT code's and VASP's mean charges of an element differed by 0.01 e in the median, and by about 0.3 e at most, in perchlorates, where our DFT code's match a calculation with all the electrons."}, "notes": ["A Bader charge is not an oxidation state: in a salt it's usually smaller, and in an alloy it also counts how the atoms share the space.", "Our own script averages the atoms' charges, and gives any maximum of the density on a bond between two like atoms of a non-metal or metalloid to those atoms.", "Electrons between the atoms, as in an electride, count as an atom's unless the density has a maximum there.", "The remaining notes are on the crystal's structure and ground state.", "r²SCAN can give a metal moments that are too large, or that the real one lacks, and can choose the wrong order.", "r²SCAN's large moments on Cr made several metals' volumes over 5% too large in our tests."], "caution": "The crystal's structure or ground state is in some doubt; see the notes after the results.", "values": {"mean_charges_e": {"Gd": 1.53, "Cr": 0.45, "Si": -1.21}, "mean_basin_volumes_Å3": {"Gd": 17.3, "Cr": 13.6, "Si": 20.9}}, "structure": {"cell": {"a": 4.009, "c": 10.713}, "sites": [["Gd", "2a", 0, 0, 0], ["Cr", "4d", 0, 0.5, 0.25], ["Si", "4e", 0, 0, 0.3881]], "relaxed_in": "r²SCAN", "starting_structure": "a calculated one from the Materials Project"}, "ground_state": {"method": "r²SCAN", "program": "our DFT code", "energy_above_hull_meV_per_atom": 0, "magnetic_order": "ferrimagnetic", "kind_of_order_is_decided_in_this_method": false}, "notes_on_the_results": {"notes": ["The remaining notes are on the crystal's structure and ground state.", "The magnetic order is undecided, since most of the net moment is that of Gd spins, alone or in chains or layers, on which the other spins' couplings largely cancel, and no order was obtained that differs only in that these alternate."]}, "run_times": {"this_property": ["Our DFT code, r²SCAN single point with Bader charges (5 atoms, 972 k-points, spin-polarised): 71 s on 4 vCPUs (AMD EPYC)."]}}